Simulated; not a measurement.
{"formula": "Fr2KZrOF5", "space_group": "I4mm", "property": "band gap", "method": {"name": "HSE06, without phonons or spin–orbit coupling, but for the values that name the coupling", "program": "dft"}, "notes": ["The change that spin–orbit coupling makes to the gap is from HSE06 made self-consistent with it.", "Coordinates of k are in the reciprocal axes of the conventional cell.", "The remaining notes are on the crystal's structure and ground state.", "Nearly all the compounds of Fr from which the hull is built are copies of like elements' compounds, so a missing competing phase is likelier than usual."], "values": {"band_gap_eV": 6.21, "gap_type": "indirect, but nearly direct", "valence_top_at": "zone-boundary point k = (0, 0, 1)", "conduction_bottom_at": "Γ", "least_direct_gap_eV": 6.23, "least_direct_gap_at": "Γ", "band_gap_with_spin_orbit_eV": 6.15, "gap_type_with_spin_orbit": "indirect", "least_direct_gap_with_spin_orbit_eV": 6.19}, "structure": {"cell": {"a": 6.62, "c": 9.424}, "sites": [["Fr", "4b", 0, 0.5, 0], ["K", "2a", 0, 0, 0.2438], ["Zr", "2a", 0, 0, 0.7633], ["O", "2a", 0, 0, 0.9607], ["F", "2a", 0, 0, 0.5275], ["F", "8c", 0.2205, 0.2205, 0.7399]], "relaxed_in": "r²SCAN", "starting_structure": "a guess, made by putting other elements into another crystal's structure, with its cell estimated from like compounds, by learned potentials and a fit to DFT's volumes"}, "ground_state": {"method": "r²SCAN", "program": "dft", "energy_above_hull_meV_per_atom": 0, "band_gap_eV": 5.36, "band_gap_with_spin_orbit_eV": 5.32, "magnetic_order": "none"}, "notes_on_the_results": {"on_the_method": {"known_error": "In our tests on 19 crystals other than halides to which it gave over 6 eV, HSE06 missed the measured gap, mostly an edge of absorption, by 0.65 eV on average, and was usually too narrow."}}, "run_times": {"this_property": ["HSE06 single point with band energies (10 atoms, 3×3×3 k-mesh, bands at 4 k-points): 27 s on 16 vCPUs (Intel Xeon).", "HSE06 single point (10 atoms, 16 k-points): 13 s on 16 vCPUs (Intel Xeon).", "HSE06+SOC single point (10 atoms, 16 k-points): 3.4 min on 16 vCPUs (Intel Xeon).", "Together these used 65 vCPU-minutes."]}}